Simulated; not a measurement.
{"formula": "YbNi", "space_group": "Pnma", "property": "relaxed structure and formation energy", "method": {"name": "r²SCAN", "program": "our DFT code", "known_error": "On alloys and other crystals with few anions or none in our tests, it missed measured formation enthalpies by 0.05 eV per atom and volumes by 1.5% on average."}, "notes": ["The values with spin–orbit coupling rest on a further run, with no atom moved and the spins started along c. All the others leave it out. In our tests on six compounds, our DFT code and VASP differed by 0.01 eV per atom on average in the coupling's effect on the formation energy.", "The hull is built from a list of measured and predicted phases of these elements, in the same method. Most of those were relaxed by a learned potential and then loosely by DFT, which in a few left the potential's cell as it was.", "In our tests the cohesive energies of 22 transition metals missed by 0.4 eV per atom on average, and a compound carries its elements' errors in proportion.", "The formation energy is relative to fcc Yb and ferromagnetic fcc Ni.", "The relaxed crystal is itself among the listed phases, one from the Materials Project.", "r²SCAN binds trivalent Yb too weakly, by about 0.6 eV for each Yb atom beyond its usual error, and divalent YbCl₂ by 0.4, in our tests against measurement. It also puts Yb's filled 4f levels too high, which narrows the gap of a compound of divalent Yb or closes it."], "caution": "Some of these results are doubtful; see the notes after them.", "values": {"formation_energy_eV_per_atom": -0.26, "energy_above_hull_meV_per_atom": 4, "cohesive_energy_eV_per_atom": 3.6, "band_gap_eV": 0.0, "states_at_fermi_level_per_eV_per_atom": null, "unenhanced_sommerfeld_coefficient_mJ_per_K2_per_mol_of_atoms": null, "density_g_per_cm3": 9.78, "volume_Å3_per_atom": 19.68, "magnetic_order": "antiferromagnetic", "kind_of_order_is_decided_in_this_method": false, "net_moment_μB_per_formula_unit": 0.0, "formation_energy_with_spin_orbit_eV_per_atom": -0.3, "band_gap_with_spin_orbit_eV": 0.0, "states_at_fermi_level_with_spin_orbit_per_eV_per_atom": null, "dimensions_of_bonding": 3, "is_polar": false, "nearest_neighbours_Å": {"Ni–Ni": 2.34, "Yb–Ni": 2.85}, "neighbours": {"Yb": "7 Ni at 2.85 to 3.00 Å and 6 Yb at 3.53 Å", "Ni": "2 Ni at 2.34 Å (115° apart) and 7 Yb at 2.85 to 3.00 Å"}, "lowest_mixture_of_other_formulas": [{"formula": "Yb3Ni2", "space_group": "R-3", "share_of_atoms": 0.625, "formation_energy_eV_per_atom": -0.233, "structure_is_by_analogy": true}, {"formula": "YbNi2", "space_group": "Fd-3m", "share_of_atoms": 0.375, "formation_energy_eV_per_atom": -0.316, "structure_is_from": "the Materials Project"}], "energy_above_that_mixture_meV_per_atom": 4}, "measured": ["Measured: formation enthalpy -56 kJ/mol, or -0.2902 eV/atom (direct reaction calorimetry).", "Measured: formation enthalpy -56 kJ/mol (direct reaction calorimetry)."], "structure": {"cell": {"a": 7.305, "b": 3.94, "c": 5.469}, "sites": [["Yb", "4c", 0.1786, 0.25, 0.1206], ["Ni", "4c", 0.0295, 0.25, 0.6087]], "relaxed_in": "r²SCAN", "before_relaxation": {"source": "a calculated one from the Materials Project", "space_group": "Pnma", "cell": {"a": 7.292, "b": 4.04, "c": 5.386}, "sites": [["Yb", "4c", 0.1799, 0.25, 0.1214], ["Ni", "4c", 0.0286, 0.25, 0.5997]]}}, "notes_on_the_results": {"notes": ["DFT reaches this structure both by itself and after a learned potential has taken the relaxation's first steps. No distortion of lower symmetry was looked for, except any that an order of spins or orbitals brings, so the crystal may be unstable against one.", "Another structure of this formula, one built by analogy with a form of TbNi, in space group Cmcm, lies 3 meV per atom below the crystal, which counts as a tie, and has nearly the same volume.", "The magnetic order is undecided, since the lowest states are too close to rank with confidence. DFT often gives a metal weak moments that the real one lacks, so this one's may not be real.", "Spin–orbit coupling takes its largest spin moment from 0.32 to 0.17 μB.", "No value is given for the states at the Fermi level or the Sommerfeld coefficient, since the states vary too steeply with energy there for an average to describe them."]}, "run_times": {"relaxation_and_ground_state": ["Our DFT code, r²SCAN single point, 9 runs (8 atoms): from 22 s (280 k-points, light settings) to 4.6 min (280 k-points, spin-polarised, light settings) on 4 vCPUs (AMD EPYC), summing to 23 min.", "Our DFT code, r²SCAN single point, 13 runs (spin-polarised): from 62 s (16 atoms, 144 k-points, light settings) to 42 min (16 atoms, 160 k-points, light settings) on 16 vCPUs (AMD EPYC), summing to 80 min.", "Our DFT code, r²SCAN single point, 3 runs (spin-polarised): from 5.8 min to 49 min (both of those: 16 atoms, 360 k-points) on 32 vCPUs, summing to 70 min.", "Our DFT code, r²SCAN relaxation, 3 runs (8 atoms, spin-polarised): from 2.0 min (96 k-points, 4 steps) to 5.7 min (240 k-points, 10 steps) on 16 vCPUs (AMD EPYC), summing to 11 min.", "Our DFT code, r²SCAN single point, with its SCF unconverged, 2 runs (spin-polarised): 9.3 min (16 atoms, 360 k-points) and 11 min (8 atoms, 720 k-points) on 16 vCPUs (AMD EPYC).", "Our DFT code, r²SCAN single point with band energies, 2 runs (16 atoms, 360 k-points, bands at 116 k-points, spin-polarised): 9.6 to 10 min each on 32 vCPUs (AMD EPYC).", "Our DFT code, r²SCAN single point with density of states (16 atoms, 64 k-points, 512-point k-mesh for the density of states, spin-polarised): 2.1 min on 16 vCPUs (AMD EPYC).", "Our DFT code, r²SCAN+SOC single point with density of states (16 atoms, 64 k-points, 512-point k-mesh for the density of states): 61 min on 32 vCPUs (Intel Xeon).", "Together these used 112 vCPU-hours."]}}